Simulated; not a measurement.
{"formula": "Tl6I5Br", "space_group": "C2/m", "property": "orbital make-up of the electronic states", "method": {"name": "r²SCAN+rVV10, with Löwdin's projections of the states", "program": "our DFT code", "known_error": "In our tests on 61 crystals, our DFT code and VASP agreed within 0.05 eV on a centre and 1 point on a share nine times in ten, but another choice of orbitals often changes a share by 10 to 60% of itself, and typically moves a centre by 0.1 eV, or by 0.3 for an early metal's d and 0.7 for a metal's p."}, "notes": ["Our DFT code projects the states on free atoms' orbitals, made orthogonal by Löwdin's method, and our own script averages over energy, so counts and shares are approximate.", "A shell's centre is the mean energy of the middle 80% of its filled states, over all its element's atoms, and its marks are the means around their 10% and 90% points. Its count includes its share of the bonds, so a formally empty shell has one too.", "Energies are from the valence-band top, and states are counted down to −17 eV. A shell may have gaps between its marks, so its centre is a mean and needn't be a level. Weight in a distant band can pull a mark far out, and the centre too.", "The shares of the highest filled and the lowest empty state are means over any states that are degenerate with them. Those within 0.3 eV can differ, since a flatter band nearby can outweigh that state.", "The rest of the states lies in shells that aren't named, such as most elements' outer s, or in no orbital, as between the atoms.", "These states are calculated without spin–orbit coupling, which would split Br 4p, I 5p and Tl 6p.", "The remaining notes are on the crystal's structure and ground state.", "Without spin–orbit coupling, the gap in r²SCAN+rVV10 of a halide of Tl or Pb is typically about 10% too narrow.", "With spin–orbit coupling a gap in r²SCAN+rVV10 is usually too narrow, so it needn't be nearer the real one than the gap without."], "structure": {"cell": {"a": 8.412, "b": 14.686, "c": 8.444, "beta": 109.77}, "sites": [["Tl", "4i", 0.2644, 0, 0.7504], ["Tl", "8j", 0.2394, 0.3392, 0.7405], ["I", "2a", 0, 0, 0], ["I", "4g", 0, 0.3244, 0], ["I", "4h", 0, 0.1625, 0.5], ["Br", "2d", 0, 0.5, 0.5]], "relaxed_in": "r²SCAN+rVV10", "starting_structure": "a calculated one from the Alexandria database"}, "values": {"filled_shells": {"Tl 6s": {"electrons_per_atom": 2.0, "centre_eV": -4.21, "lower_mark_eV": -5.3, "upper_mark_eV": -0.7}, "Tl 6p": {"electrons_per_atom": 0.9, "centre_eV": null, "lower_mark_eV": null, "upper_mark_eV": -1.2}, "I 5p": {"electrons_per_atom": 5.2, "centre_eV": -1.72, "lower_mark_eV": -3.7, "upper_mark_eV": -0.7}, "Br 4p": {"electrons_per_atom": 5.4, "centre_eV": -2.21, "lower_mark_eV": -4.0, "upper_mark_eV": -1.1}}, "shares_within_0.3_eV_of_the_valence_band_top_percent": {"I 5p": 57, "Tl 6s": 31, "Br 4p": 7, "Tl 6p": 4, "the rest": 1}, "shares_within_0.3_eV_of_the_conduction_band_bottom_percent": {"Tl 6p": 81, "I 5p": 2, "Tl 6s": 1, "the rest": 16}, "shares_of_the_highest_filled_state_percent": {"I 5p": 56, "Tl 6s": 34, "Br 4p": 9, "the rest": 1}, "shares_of_the_lowest_empty_state_percent": {"Tl 6p": 83, "the rest": 17}}, "ground_state": {"method": "r²SCAN+rVV10", "program": "our DFT code", "energy_above_hull_meV_per_atom": 25, "magnetic_order": "none"}, "notes_on_the_results": {"notes": ["Part of Tl 6p lies far down, among the s bands, which pull its lower mark down to −12.2 eV, and can pull its centre too, which comes out at −3.58 eV, so neither is given as a value."]}, "run_times": {"this_property": ["Our DFT code, r²SCAN+rVV10 single point with density of states (12 atoms, 4×4×4 k-mesh, 448-point k-mesh for the density of states): 67 s on 16 vCPUs (Intel Xeon)."]}}